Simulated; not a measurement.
{"formula": "K4Ce3PuSe8", "space_group": "R-3m", "property": "refractive index and optical absorption", "method": {"name": "r²SCAN+rVV10 by independent particles, moved to HSE06's gap, without excitons, local fields, phonons or spin–orbit coupling", "program": "dft", "known_error": "We have no test on magnets, and in our tests on 54 other crystals with direct gaps over 1.2 eV, it missed the refractive index measured below the gap by 3% on average."}, "notes": ["Spin–orbit coupling, which is left out, splits a partly filled f shell, and may change the gap and this spectrum markedly.", "The onsets share the error of HSE06's gap. We have no test on such magnets, and in our tests on four magnetic dioxides of actinides HSE06 missed the measured gap by 0.3 eV on average.", "The remaining notes are on the crystal's structure and ground state.", "r²SCAN leaves the 4f electron of trivalent Ce at the Fermi level, which can make an insulator a metal. A partly filled 4f shell has several states in r²SCAN, and a calculation can end in one that is up to 0.1 eV per atom above the lowest.", "A partly filled 5f shell has several states in r²SCAN, and a calculation can end in one that is up to 0.1 eV per atom above the lowest, with another gap and another ranking of the magnetic orders.", "r²SCAN puts the filled 5f levels of plutonium too high and the empty ones too low, so the real gap may be much wider than r²SCAN's.", "r²SCAN+rVV10 can choose the wrong magnetic order, or give one to a crystal that really has none."], "caution": "Some of these results are doubtful; see the notes after them.", "values": {"refractive_index_at_long_wavelengths": 2.08, "electronic_permittivity": 4.34, "refractive_index_at_589_nm": 2.15, "refractive_index_at_589_nm_by_polarisation": {"across c": 2.2, "along c": 2.05}, "birefringence_at_long_wavelengths": 0.133, "birefringence_at_589_nm": 0.162, "abbe_number": null, "onset_of_direct_absorption_at_1_per_μm_eV": 2.69, "onset_above_band_gap_eV": 0.0, "onset_of_direct_absorption_at_10_per_μm_eV": 4.59, "direct_absorption_at_589_nm_per_μm": 0, "efficiency_of_an_ideal_solar_cell_0.5_μm_thick_by_direct_absorption_percent": 3.7}, "structure": {"cell": {"a": 8.707, "c": 22.55}, "sites": [["K", "3a", 0, 0, 0], ["K", "9e", 0.5, 0, 0], ["Ce", "9d", 0.5, 0, 0.5], ["Pu", "3b", 0, 0, 0.5], ["Se", "6c", 0, 0, 0.2383], ["Se", "18h", 0.1651, 0.8349, 0.5707]], "relaxed_in": "r²SCAN+rVV10", "starting_structure": "a calculated one from the Alexandria database"}, "ground_state": {"method": "r²SCAN+rVV10", "program": "dft", "energy_above_hull_meV_per_atom": 1, "magnetic_order": "antiferromagnetic", "kind_of_order_is_decided_in_this_method": false}, "notes_on_the_results": {"notes": ["Every transition is moved up by 2.28 eV, which makes the least direct gap 2.69 eV, as in HSE06. That is also its band gap. The calculated cell, of 32 atoms, is nearly 8 copies of a smaller one, whose bands it folds together, so the least direct gap here may be an indirect gap of that smaller cell.", "The transition across r²SCAN+rVV10's least direct gap is forbidden or nearly so: its Kane energy 2|p|²/m is under 0.01 eV. No transition at that point up to 3.0 eV higher has a mean Kane energy of 1 eV.", "Some polarisation reaches 1 per μm at 2.69 eV, but from 2.89 to 3.26 eV none does, and only at 3.52 eV do they all. By axis, it is first reached at 2.69 eV across c and 3.49 eV along c. In between, the strongest absorption falls back to 0.00 per μm, at 3.03 eV.", "Up to 10 eV, the mean ε₂, smoothed by 0.1 eV, has peaks of 1.5 at 4.8 eV, 6.1 at 6.1 eV and 7.8 at 8.8 eV.", "The mean index rises by 0.0641 from 656 to 486 nm, for an Abbe number of 18.0, which doesn't count, since the crystal absorbs at or near those wavelengths.", "Sunlight (AM1.5G) offers 4.1 mA/cm² above the band gap of 2.69 eV, of which a film 500 nm thick on a mirror, with no reflection at its front, absorbs 1.7. With only the radiative loss of a perfect absorber with that gap, a film's efficiency would be 3.7%. That is as uncertain as the absorption near the edge.", "The shift exceeds the gap that it corrects, so the strength of the absorption near the edge is uncertain. Where that absorption is strong, the index is uncertain too, even at long wavelengths. In a magnet one shift for all transitions is crude, and those within an ion's own shell, which colour many such crystals, are missing. With Pu, spin–orbit coupling could lower the edge by anything from almost nothing to about 1.2 eV, and no value from this spectrum is corrected for that. If p, d or f levels of Pu form a band edge, spin–orbit coupling mixes them, which can brighten a weak or forbidden transition, though not one that parity forbids, and can shrink the spread between polarisations. r²SCAN+rVV10 misplaces the f levels of Ce and Pu, so the transitions from or to them are unreliable.", "The order of its spins splits polarisations that the given structure makes alike, so the spread of the onsets is unsure, and the birefringence may owe something to that order.", "A weaker band lies below the main absorption, and the onset at 1 per μm may be either's.", "The remaining notes are on the crystal's structure and ground state.", "The ground state's moments on plutonium are the spins alone, without the orbital moments that spin–orbit coupling brings. The real moments on plutonium, and their order, may be quite different, or they may vanish.", "The ground state's band edges weren't searched for again with spin–orbit coupling, so its gap with that may be too wide."]}, "run_times": {"this_property": ["HSE06 single point with band energies, with its SCF unconverged, 2 runs (32 atoms, 4 k-points, bands at 4 k-points, spin-polarised): 6.0 to 9.3 min each on 32 vCPUs (Intel Xeon).", "PBEsol+U single point, 2 runs (32 atoms, 3 k-points, spin-polarised): 95 s to 18 min each on 4 vCPUs (Intel Xeon).", "PBEsol+U search for the lowest filling of the orbitals (32 atoms, 3 k-points, spin-polarised, light settings): 8.0 min on 16 vCPUs (Intel Xeon).", "HSE06 single point with band energies (32 atoms, 4 k-points, bands at 4 k-points, spin-polarised): 35 min on 32 vCPUs (Intel Xeon).", "r²SCAN+rVV10 single point with independent-particle optics, with its SCF unconverged, 2 runs (32 atoms, 48 k-points, spin-polarised): 28 min (267 empty bands) and 41 min (1 k-point for the optics, 138 empty bands) on 16 vCPUs.", "r²SCAN+rVV10 single point with independent-particle optics, 2 runs (32 atoms, 48 k-points, spin-polarised): 31 min (1 k-point for the optics, 138 empty bands) and 2.4 h (267 empty bands, k·p interpolation between the k-points) on 32 vCPUs (Intel Xeon).", "Together these used 142 vCPU-hours."]}}